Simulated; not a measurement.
{"formula": "UB4", "space_group": "P4/mbm", "property": "a calculation that gave no result", "of": "the formation energy and the cohesive energy", "method": {"name": "the RPA on formation and cohesion, starting from the crystal as relaxed in r²SCAN", "program": "VASP 6.6.1", "in_general": "Exact exchange plus correlation in the random-phase approximation (RPA), on r²SCAN's orbitals, for the relaxed crystal, its elements and most free atoms, without vibrations. It takes metals and magnets. In our tests it missed 41 measured formation enthalpies by 0.05 eV per atom on average, and r²SCAN by 0.07. Twelve light insulators' cohesive energies were 0.1 to 0.4 eV per atom below the measurements in Goldzak et al. (2022). VASP gives the exchange and correlation energies. In a second check, our DFT code repeats them for the crystal and most elements, but no free atom. Our own scripts combine and extrapolate runs with several cutoffs, k-meshes, boxes and frozen cores."}, "notes": ["Its times may leave out other runs that it had begun."], "structure": {"cell": {"a": 7.096, "c": 4.013}, "sites": [["U", "4g", 0.1887, 0.6887, 0], ["B", "4e", 0, 0, 0.2004], ["B", "4h", 0.4122, 0.9122, 0.5], ["B", "8j", 0.0377, 0.1774, 0.5]], "relaxed_in": "r²SCAN", "starting_structure": "a measured one from the Crystallography Open Database"}, "notes_on_the_results": {"notes": ["r²SCAN's electrons, on which the RPA rests, did not reach self-consistency."]}, "run_times": {"this_calculation": ["Choice of k-meshes: 2 s on 4 vCPUs (Intel Xeon).", "VASP, r²SCAN ground state, 2 runs (20 atoms, spin-polarised): 7.1 min (4 k-points) and 3.2 h (1,296 k-points) on 16 vCPUs (AMD EPYC).", "VASP, r²SCAN ground state, with its SCF unconverged (20 atoms, 12 k-points, spin-polarised): 11 min on 32 vCPUs (AMD EPYC).", "Together these used 58 vCPU-hours."]}}